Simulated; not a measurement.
{"formula": "Ag3HfF7", "space_group": "Cm", "property": "point defect", "of": {"defect": "interstitial H"}, "method": {"name": "r²SCAN supercell at one k-point, searched from several starting structures in PBEsol, relaxed in VASP, given its energies by single points in our DFT code, corrected for its size, and set against HSE06's band edges", "program": "VASP 6.6.1 for the supercells' structures, with our DFT code for their energies, our DFT code for the band edges and the permittivity, and pydefect 0.10.1 for the correction", "known_error": "Hydrogen's levels were 0.07 eV from measured ones on average in eight semiconductors, though in wide gaps it came out deep where a shallow state is also seen; formation energies were 0.5 eV off for Schottky and Frenkel pairs, nearly all in halides, and a like calculation of neutral oxygen vacancies was 0.8 eV off. All those tests but the oxygen vacancies' had VASP's energies for the supercells, and not our DFT code's. The cells weren't relaxed again in our DFT code, which would usually change the energies only slightly."}, "notes": ["Charges from +1 to −1 were calculated, in a supercell of 55 atoms whose images lie 9.6 Å apart. There, at one mean-value k-point, away from Γ, VASP relaxed twelve defect structures with PBEsol, and then, with r²SCAN, the best at each charge that the defect held. A relaxation stops, often at its first step in the second functional, once it is predicted to gain under 4 meV more in the first or 8 meV in the second, and that gain is counted. One that runs out of steps may have up to 50 meV left. The size correction (after Kumagai and Oba) uses a static permittivity of 7 to 35 by axis.", "Only its likeliest places were calculated, so a lower one may have been missed. Only the nearest neighbours are listed, so longer bonds may be left out. HSE06 often makes so wide a gap too narrow, by a few tenths of an eV or, in the widest, by over 2 eV, so levels may lie further from one edge or both than is given, and one just inside the true gap may be missed. The edges' error also passes into the formation energies of charged states, and of those with a shallow or localised carrier.", "The remaining notes are on the crystal's structure and ground state.", "r²SCAN puts Cu's and Ag's filled d levels too high, so such a compound's gap is typically 1 to 2 eV too narrow, and can close."], "caution": "Some of these results are doubtful; see the notes after them.", "values": {"host_band_gap_eV": 3.49, "stable_charges": [1, -1], "further_charges_may_be_stable": true, "transition_levels": [{"charges": "+1/-1", "above_valence_band_eV": 2.64, "below_conduction_band_eV": 0.85}], "formation_energy_with_fermi_level_at_valence_band_top_eV": {"+1": -1.0, "-1": 4.29}, "formation_energy_with_fermi_level_in_mid_gap_eV": 0.75, "growth_for_these_energies": {"favours_the_defect": "most", "chemical_potentials_from_elements_at_0_K_eV": {"H": -1.45}, "in_equilibrium_with": ["the phases into which the crystal would decompose, in its place", "solid AgF from our own calculations", "solid Ag₅F₄ from our own calculations", "solid AgHF₂ (structure by analogy)"]}}, "structure": {"cell": {"a": 7.723, "b": 7.587, "c": 6.26, "beta": 119.99}, "sites": [["Ag", "2a", 0, 0, 0], ["Ag", "4b", 0.0086, 0.2142, 0.6043], ["Hf", "2a", 0.5547, 0, 0.1056], ["F", "2a", 0.3402, 0, 0.2049], ["F", "2a", 0.6288, 0, 0.8291], ["F", "2a", 0.8664, 0, 0.2779], ["F", "4b", 0.1432, 0.2883, 0.3343], ["F", "4b", 0.364, 0.1878, 0.8619]], "relaxed_in": "r²SCAN", "starting_structure": "a calculated one from the Alexandria database"}, "ground_state": {"method": "r²SCAN", "program": "our DFT code", "energy_above_hull_meV_per_atom": 14, "magnetic_order": "none"}, "notes_on_the_results": {"notes": ["Aligned by the mean electrostatic potential, HSE06's valence-band top lies 1.05 eV below r²SCAN's, and its conduction-band bottom 0.47 eV above r²SCAN's, whose gap is 1.97 eV with the supercell's settings. These values leave out spin–orbit coupling, which narrows the ground state's gap by 0.09 eV. Unless it is said below, a deep level stays put while those edges move, so its depth changes by that edge's shift.", "The formation energies and levels are from single points in our DFT code with r²SCAN, at the same k-point, on the structures that VASP relaxed: the perfect cell's and the defect's at charges of +1, 0 and −1. The elements' energies are our DFT code's too, as the chemical potentials are. The structures, the spins, the orbitals that decide which states count and the trapped electron's binding are VASP's. So are r²SCAN's own gap and band edges above.", "The level (+1/−1) is where those two charges cross, but the charge 0 may be stable between them, since the search for a trapped electron found only one that has at most a quarter of its orbital on any one atom, and whose depth this method can't give. Such a carrier can still be a small polaron that one atom shares with its neighbours. By r²SCAN or r²SCAN+rVV10, with the self-interaction taken out, most that we examined had over two thirds of their orbital on seven atoms. The charge of −1 may not be stable at all, since the state at a charge of 0 may lie lower.", "At a charge of +1, it has 2 F at 1.07 to 1.25 Å. At a charge of −1, it has 3 Ag at 1.76 to 1.82 Å.", "These energies put the crystal 14 meV per atom above its competing phases of other formulas, which is within the functional's error, so it is taken as level with them, which narrows the chemical potentials' range or fixes them. From H₂ gas at 1000 K and 1 bar, whatever else that would form, H⁺ costs −1.73 eV with the Fermi level at the valence-band top.", "At a charge of −1 at least one starting structure didn't settle, or rearranged the whole cell, and is left out.", "These further numbers aren't settled. A state at a charge of 0 isn't counted, since a carrier might trap itself more deeply. If it is counted, then by r²SCAN's own states, at +1, 0 and −1, the metastable (+1/0) lies 0.50 eV below the conduction-band bottom. At a charge of 0 the search for a trapped electron found one that is bound by 0.89 eV, but only 23% of it lies on its leading atom. The distortion that traps the electron costs 1.04 eV, so that its light would peak at 1.56 eV.", "F₂ and H₂ are taken as no richer than at 1000 K and 1 bar, and all else is at 0 K. Steam and hydrogen's other gaseous compounds are counted only as solids at 0 K, so in a crystal that hydrogen reduces easily the true formation energy is higher. With the Fermi level less than 1.00 eV above the valence-band top its energy is below zero, so it would form until it had pushed the Fermi level back."]}, "run_times": {"this_property": ["Our DFT code, r²SCAN single point (11 atoms, 60 k-points): 12 s on 4 vCPUs (AMD EPYC).", "Our DFT code, HSE06 single point with band energies (11 atoms, 60 k-points, bands at 3 k-points): 76 s on 16 vCPUs (AMD EPYC).", "Our DFT code, r²SCAN single point with band energies (11 atoms, 128 k-points, bands at 4 k-points): 19 s on 4 vCPUs (AMD EPYC).", "Our DFT code, r²SCAN DFPT Γ-point phonons, permittivity and Born charges with their ground state (11 atoms, 100 k-points, further k-points of its own for the field's response): 63 s on 16 vCPUs (AMD EPYC).", "pydefect, finite-size charge corrections, 15 runs: 2 to 3 s each on 4 vCPUs (AMD EPYC), summing to 33 s.", "Our DFT code, r²SCAN single point, 4 runs (1 k-point): from 41 s (56 atoms, charged cell) to 77 s (56 atoms, spin-polarised) on 4 vCPUs (Intel Xeon), summing to 3.6 min.", "Its runs, timed or not, include those on the perfect crystal, and any on an element, but not those behind its hull of competing phases."]}}